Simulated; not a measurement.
{"formula": "Ca5Rh", "space_group": "Pnma", "property": "relaxed structure and formation energy", "method": {"name": "r²SCAN", "program": "dft", "known_error": "On alloys and other crystals with few anions or none in our tests, it missed measured formation enthalpies by 0.05 eV per atom and volumes by 1.5% on average. Its competing phases and elements may have used any of our builds. Put on one zero, their energies agreed within 0.13 meV per atom in nine of ten, but about one magnetic run in fifty ended in another state."}, "notes": ["A learned potential took the relaxation's first steps, and DFT finished it. No distortion of lower symmetry was looked for, except any that an order of spins or orbitals brings, so the crystal may be unstable against one.", "The hull is built from a list of measured and predicted phases of these elements, in the same method. Most of those were relaxed by a learned potential and then loosely by DFT, which in a few left the potential's cell as it was.", "In our tests the cohesive energies of 22 transition metals missed by 0.4 eV per atom on average, and a compound carries its elements' errors in proportion.", "The states at the Fermi level are averaged over about 0.1 eV.", "A label such as Ca1 counts that element's sites, in the structure's order.", "The formation energy is relative to fcc Ca and fcc Rh.", "Our list of phases has no other structure of this formula, so none was compared.", "The relaxed crystal is itself among the listed phases, one from the Materials Project."], "structure": {"cell": {"a": 7.571, "b": 16.056, "c": 6.785}, "sites": [["Ca", "4c", 0.0887, 0.25, 0.1565], ["Ca", "8d", 0.0363, 0.6463, 0.3221], ["Ca", "8d", 0.1937, 0.5639, 0.8535], ["Rh", "4c", 0.2574, 0.25, 0.5338]], "relaxed_in": "r²SCAN", "before_relaxation": {"source": "a calculated one from the Materials Project", "space_group": "Pnma", "cell": {"a": 7.63, "b": 16.029, "c": 6.775}, "sites": [["Ca", "4c", 0.0921, 0.25, 0.1544], ["Ca", "8d", 0.0344, 0.6458, 0.3233], ["Ca", "8d", 0.1918, 0.5643, 0.8541], ["Rh", "4c", 0.2602, 0.25, 0.5348]]}}, "values": {"formation_energy_eV_per_atom": -0.215, "energy_above_hull_meV_per_atom": 0, "cohesive_energy_eV_per_atom": 2.86, "band_gap_eV": 0.0, "states_at_fermi_level_per_eV_per_atom": 0.65, "unenhanced_sommerfeld_coefficient_mJ_per_K2_per_mol_of_atoms": 1.53, "density_g_per_cm3": 2.44, "volume_Å3_per_atom": 34.37, "magnetic_order": "none", "dimensions_of_bonding": 3, "is_polar": false, "nearest_neighbours_Å": {"Ca–Rh": 2.82}, "neighbours": {"Ca1": "2 Rh at 2.82 and 2.86 Å (144° apart) and 6 Ca (2 at 3.66, 2 at 3.68 and 2 at 3.77 Å)", "Ca2": "2 Rh at 2.95 and 3.01 Å (107° apart) and 11 Ca at 3.33 to 4.02 Å", "Ca3": "1 Rh at 3.25 Å and 12 Ca at 3.64 to 4.09 Å", "Rh": "8 Ca at 2.82 to 3.25 Å"}, "lowest_mixture_of_other_formulas": [{"formula": "Ca8Rh", "space_group": "Fm-3m", "share_of_atoms": 0.6, "formation_energy_eV_per_atom": -0.136, "structure_is_by_analogy": true}, {"formula": "Ca3Rh", "space_group": "Pnma", "share_of_atoms": 0.4, "formation_energy_eV_per_atom": -0.305, "structure_is_by_analogy": true}], "energy_above_that_mixture_meV_per_atom": -12}, "notes_on_the_results": {"notes": ["No moments survive from a start with parallel spins."]}, "run_times": {"relaxation_and_ground_state": ["The learned potential PET-MAD, first guess at the structure, which DFT may not use (24 atoms): 12 s on 4 vCPUs (AMD EPYC).", "r²SCAN single point (24 atoms, 12 k-points, spin-polarised): 64 s on 4 vCPUs (AMD EPYC).", "r²SCAN single point, 3 runs (24 atoms): from 13 s (48 k-points, light settings) to 27 s (48 k-points, spin-polarised, light settings) on 16 vCPUs (AMD EPYC), summing to 58 s.", "r²SCAN relaxation (24 atoms, 48 k-points, 4 steps): 20 s on 16 vCPUs (AMD EPYC).", "r²SCAN single point with band energies (24 atoms, 60 k-points, bands at 86 k-points): 88 s on 16 vCPUs (Intel Xeon).", "Together these used 49 vCPU-minutes."]}}